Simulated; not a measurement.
{"formula": "Ti4V9", "space_group": "R-3m", "property": "electric field gradients and quadrupole couplings", "method": {"name": "r²SCAN", "program": "dft", "known_error": "In our tests on 74 crystals, none a known magnet or with a U, 83 quadrupole couplings lay typically 10% from the measured ones, but small ones can be far off, and in four salts with nearly degenerate d orbitals Fe's Mössbauer splittings were mostly 1.6 to 3 times too large."}, "notes": ["The gradients are for atoms at rest. Vzz is the tensor's principal value of largest size. A coupling is the size of eQVzz/h, for the isotope's tabulated quadrupole moment Q (Stone, IAEA, INDC(NDS)-0833, 2021). A site's number counts its element's sites in the structure's order.", "The gradients are those of the magnetic state, whose order, uneven filling of the orbitals or slight distortion can give a site a gradient or an asymmetry that the structure's symmetry forbids. Where it makes a site's atoms differ, the largest is given. An NQR line leaves out the hyperfine field of that order, which would split it.", "The remaining notes are on the crystal's structure and ground state.", "r²SCAN can give a metal moments that are too large, or that the real one lacks, and can choose the wrong order."], "caution": "Some of these results are doubtful; see the notes after them.", "values": {"sites": {"Ti1": {"Vzz_1e21_V_per_m2": -3.02, "asymmetry": 0.0, "isotope": "49Ti", "quadrupole_coupling_size_MHz": 18.0, "highest_NQR_line_MHz": 3.86}, "Ti2": {"Vzz_1e21_V_per_m2": -0.44, "asymmetry": 0.0, "isotope": "49Ti", "quadrupole_coupling_size_MHz": 2.62, "highest_NQR_line_MHz": 0.561}, "V1": {"Vzz_1e21_V_per_m2": -0.83, "asymmetry": 0.0, "Vzz_axis": "along c", "isotope": "51V", "quadrupole_coupling_size_MHz": 1.04, "highest_NQR_line_MHz": 0.223}, "V2": {"Vzz_1e21_V_per_m2": 2.1, "asymmetry": 0.0, "Vzz_axis": "along c (towards a neighbouring V)", "isotope": "51V", "quadrupole_coupling_size_MHz": 2.64, "highest_NQR_line_MHz": 0.565}, "V3": {"Vzz_1e21_V_per_m2": 4.16, "asymmetry": 0.8, "Vzz_axis": "at right angles to c", "isotope": "51V", "quadrupole_coupling_size_MHz": 5.24, "highest_NQR_line_MHz": 1.05}}}, "structure": {"cell": {"a": 4.875, "c": 28.147}, "sites": [["Ti", "6c", 0, 0, 0.1668], ["Ti", "6c", 0, 0, 0.3511], ["V", "3a", 0, 0, 0], ["V", "6c", 0, 0, 0.4568], ["V", "18h", 0.1654, 0.8346, 0.7427]], "relaxed_in": "r²SCAN", "starting_structure": "a calculated one from the Open Quantum Materials Database"}, "ground_state": {"method": "r²SCAN", "program": "dft", "energy_above_hull_meV_per_atom": 100, "magnetic_order": "ferrimagnetic"}, "notes_on_the_results": {"notes": ["At V1, a coarser mesh of k-points changes the gradient by 8%.", "By Löwdin's projections, V1's d orbitals hold 4.01 electrons, and dxy + dx²−y² − (dxz + dyz)/2 − dz² is −0.06, with z along the axis of Vzz; V2's d orbitals hold 3.92 electrons, and dxy + dx²−y² − (dxz + dyz)/2 − dz² is −0.06, with z along the axis of Vzz; V3's d orbitals hold 4.12 electrons, and dxy + dx²−y² − (dxz + dyz)/2 − dz² is −0.18, with z along the axis of Vzz. These counts move charge from anions to cations, so they compare only between sites with like neighbours, and to about 0.03 electron. A positive imbalance makes Vzz more positive, but uneven p orbitals, which aren't counted, often outweigh it.", "At Ti1 and Ti2, a coarser mesh of k-points may change the gradient by up to a quarter, or by 0.04 × 10²¹ V/m² where it is small."]}, "run_times": {"this_property": ["r²SCAN single point with electric field gradients, 2 runs (13 atoms, spin-polarised): 78 s (500 k-points) and 2.9 min (1,323 k-points) on 16 vCPUs (Intel Xeon).", "r²SCAN single point (13 atoms, 500 k-points, spin-polarised): 56 s on 16 vCPUs (Intel Xeon).", "Together these used 83 vCPU-minutes."]}}